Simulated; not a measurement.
{"step": "cyclo[C(CH3)(SiCl2)CHCHCHCH]* → cyclo[C(CH3)(SiCl)CHCHCHCH]* + Cl*", "face": "HfSi(210)", "about": "Part of a network of reactions for the thermal atomic layer deposition of HfSi on itself. The slab was cut from the crystal at rev-vdW-DF2's lattice (a = 6.878, b = 3.778, c = 5.234 Å), and is 6.0 Å thick, with its lowest 42% of atoms held and Si outermost. In rev-vdW-DF2 it had the lowest surface energy of 39 endings of 9 low-index faces that aren't polar, each in its smallest cell, at chemical potentials midway between those of the film's equilibria with its two neighbouring solids. In rev-vdW-DF2's tests of this slab with Cl, CO and an adatom, a finer k-mesh than the energies' moved an energy of adsorption by up to 0.004 eV (0.2%), a wider cell (where the site was the same) by 0.009 eV (0.5%), and more held layers by 0.07 eV (4.1%), where the percentages are of those energies' mean size.", "method": "Plane-wave PAW DFT in our DFT code. rev-vdW-DF2 made the structures and vibrations, from starts that learned potentials proposed, and r²SCAN+rVV10, optB88-vdW and RPBE are single points on those structures. optB88-vdW is close kin to rev-vdW-DF2, so their agreement shows little, and RPBE has no dispersion, so it binds large fragments too weakly. A star marks what is adsorbed. Each fragment is alone in its cell on a clean face, where a film that grows is crowded and rough. Energies are electronic, with no zero-point energy unless they say so. The slab is Hf24Si24, with its lowest 20 atoms held, in a cell of 1.07 nm² by 25 Å, with a dipole correction. Its k-mesh is 2×2 shifted for structures and 3×3 for energies, which are extrapolated from a Gaussian smearing of 0.2 eV. Each energy had a search for lower electronic states. rev-vdW-DF2's also tested for a magnet, and the other methods have spin only where it found one. Wavenumbers are with the slab held still, so by the reduced mass the stretch of a bond to one of its atoms is too low, by up to about half where that atom is much the lighter. Reactants and products are each at their lowest found, and apart, from runs that aren't among those timed here. Atoms count as bonded within 1.22 times the sum of their covalent radii plus 0.1 Å, and hollows of different stacking aren't told apart.", "search": "The learned potential PET-MAD began 18 scans and 40 guesses with the bonds half made, and refined the lowest, which it also tried at 24 other places. Another learned potential climbed from 32 copies of the lowest tops. DFT tried 4 of the lowest paths, and a lower one may exist. Moves between sites and conformers are taken to be faster than the step. One calculator jumped between all these structures, which is the likely cause of any warning on its trajectory's energy.", "known_errors": ["Against 15 barriers of small molecules on Ru, Rh, Ir and NiAl, derived from measurements (three are those of functionals that match molecular beams, one of them RPBE), the mean absolute error was 0.41 eV (46% of the mean size) in rev-vdW-DF2, 0.50 (55%) in r²SCAN+rVV10, 0.35 (39%) in optB88-vdW and 0.16 (18%) in RPBE. On average rev-vdW-DF2 put the 7 from the gas 0.56 eV (77%) too low, the 5 splittings on the surface 0.29 eV (31%) too low and the 3 recombinations 0.28 eV (22%) too high. In rev-vdW-DF2, 29 differences between them of over 0.2 eV (0.87 on average) were 58% off, and 86% had the right sign. So rev-vdW-DF2 missed our pass mark (0.2 eV and 25%, with differences under 50% off and 85% right in sign). RPBE met it. Trends between faces are barely tested. No measured case had a halogen, a precursor or a large ligand, or was on Mo or a silicide.", "A random 162 steps were searched again on PET-MAD alone, about three times as hard and from another seed. In rev-vdW-DF2 its top was over 0.1 eV lower (about 14% of a typical barrier) in 24, and that much higher in 11. Only 10 of the lower ones were converged saddles that lead to the products, and those were at most 0.5 eV lower.", "As a test of the program alone, VASP made r²SCAN+rVV10 single points on the same structures for 1099 steps of smaller fragments without spin. Its barriers differed from our DFT code's by a mean 0.004 eV (0.6% of their mean size), and by at most 0.03."], "outcome": "The top is a saddle that was converged on DFT's forces, with a negative curvature along its mode. DFT relaxations from its two sides gave the structures before and after it. Those could stop at 0.05 eV/Å, so either may be a shelf and no true minimum.", "top_above_the_reactants_eV": {"rev-vdW-DF2": 0.04, "r²SCAN+rVV10": 0.1, "optB88-vdW": -0.08, "RPBE": -0.22, "range": "0.32 eV, 291% of their mean size (0.18 eV without RPBE)"}, "reaction_energy_eV": {"rev-vdW-DF2": -0.47, "r²SCAN+rVV10": -0.52, "optB88-vdW": -0.59, "RPBE": -0.9, "range": "0.43 eV, 69% of their mean size (0.12 eV without RPBE)", "signs": "agree"}, "rates": {"about": "By transition-state theory, at kT/h over the highest in free energy of the top and the two sides, with no tunnelling, diffusion or count of equivalent paths. Where two fragments meet, a constant is per site, and is to be multiplied by both coverages. The adsorbate's atoms vibrate harmonically on a rigid slab, with imaginary modes and those under 50 cm⁻¹ raised to that, which understates the entropy of what is loosely bound.", "°C": [200, 300, 400], "forward": {"rev-vdW-DF2_zero_point_change_to_the_top_eV": 0.0, "rev-vdW-DF2_prefactor_over_the_top_at_300_°C_per_s": "7.8e+13", "log10_rate_constant_per_s": {"rev-vdW-DF2": [13.0, 13.1, 13.1], "r²SCAN+rVV10": [12.7, 13.0, 13.1], "optB88-vdW": [13.0, 13.1, 13.1], "RPBE": [13.0, 13.1, 13.1], "range": [0.3, 0.1, 0.0], "range_without_RPBE": [0.3, 0.1, 0.0]}}, "backward": {"rev-vdW-DF2_zero_point_change_to_the_top_eV": -0.01, "rev-vdW-DF2_prefactor_over_the_top_at_300_°C_per_s": "2.9e+12", "log10_rate_constant_per_s": {"rev-vdW-DF2": [6.7, 7.6, 8.2], "r²SCAN+rVV10": [5.9, 7.1, 7.8], "optB88-vdW": [5.4, 6.5, 7.3], "RPBE": [2.2, 3.9, 5.0], "range": [4.5, 3.7, 3.2], "range_without_RPBE": [1.3, 1.1, 0.9]}}}, "in_rev-vdW-DF2": {"apart": {"cyclo[C(CH3)(SiCl2)CHCHCHCH]*": "Si to 1 Hf and 1 Si; Cl to 1 Hf; C to 1 Hf (×2); C to 2 Hf; C to 1 Si", "cyclo[C(CH3)(SiCl)CHCHCHCH]*": "Si to 2 Hf and 1 Si; Cl to 1 Hf; C to 1 Hf (×2)", "Cl*": "Cl to 1 Hf"}, "along_the_path": {"before": {"eV_against_the_top_on_the_structures_mesh": -0.03, "parting_Si6–Cl7_Å": 2.33, "bonded": "Si to 1 Hf; Cl to 1 Hf (×2); C to 1 Hf"}, "top": {"eV_against_the_top_on_the_structures_mesh": 0.0, "parting_Si6–Cl7_Å": 2.67, "bonded": "Si to 1 Hf; Cl to 1 Hf (×2); C to 1 Hf"}, "after": {"eV_against_the_top_on_the_structures_mesh": -0.26, "parting_Si6–Cl7_Å": 4.02, "bonded": "Si to 2 Hf and 1 Si; Cl to 1 Hf (×2); C to 1 Hf"}}, "at_the_top": {"bonds_to_the_slab_Å": {"Si6–Hf(s)": [2.55], "Cl7–Hf(s)": [2.56], "Cl8–Hf(s)": [2.69], "C11–Hf(s)": [2.71]}, "own_bonds_Å": {"C1–C5": 1.53, "C5–Si6": 2.01, "Si6–Cl7": 2.67, "Si6–Cl8": 2.29, "C5–C9": 1.48, "C9–C11": 1.39, "C11–C13": 1.45, "C5–C15": 1.48, "C13–C15": 1.37}, "bader_charge_e": -0.94, "bader_charges_e": {"C1": 0.04, "C5": -0.5, "Si6": 1.03, "Cl7": -0.66, "Cl8": -0.71, "C9": -0.07, "C11": -0.2, "C13": -0.06, "C15": -0.06}, "work_function_eV": {"clean": 4.4, "with_it": 4.14}, "d_band_centre_of_the_bonded_atoms_when_clean_eV": 1.39, "largest_move_of_a_slab_atom_Å": 0.28, "wavenumbers_cm-1": "100i 49 55 61 79 94 115 129 160 166 189 206 225 236 264 307 327 405 570 578 690 706 742 805 851 858 894 949 994 1023 1039 1058 1165 1187 1263 1351 1360 1399 1443 1448 1484 2948 3014 3038 3039 3108 3123 3128", "structure_Å": "C1 0.00 0.00 4.52; H2 0.63 0.31 5.37; H3 -0.14 -1.09 4.57; H4 -0.98 0.48 4.62; C5 0.68 0.42 3.21; Si6 -0.42 -0.04 1.60; Cl7 -2.78 1.04 2.26; Cl8 -1.10 -2.12 2.27; C9 1.95 -0.24 2.84; H10 2.14 -1.30 2.95; C11 2.86 0.73 2.43; H12 3.93 0.56 2.27; C13 2.23 2.03 2.55; H14 2.71 2.98 2.33; C15 0.95 1.86 3.01; H16 0.22 2.65 3.21; Hf(s) -0.25 0.39 -0.91; Hf(s) -3.23 1.71 -0.17; Hf(s) -0.90 -2.87 -0.30; Hf(s) 3.03 0.62 -0.27"}}, "notes": ["In optB88-vdW, RPBE the top lies below the reactants or the products, so the barrier is only the rise to the higher of those."], "run_times": ["a search for a fragment's poses with the learned potential PET-MAD (64 atoms): 1,030 s on 16 vCPUs (Intel Xeon).", "a search for a step's saddles with the learned potential PET-MAD (64 atoms): 508 s on 16 vCPUs (AMD EPYC).", "rev-vdW-DF2 search for a saddle and its ends in our DFT code, with the learned potential PET-MAD choosing the steps, 2 runs (64 atoms): 256 to 805 s each on 16 vCPUs (AMD EPYC).", "rev-vdW-DF2 relaxation of a slab in our DFT code (48 atoms): 69 s on 16 vCPUs (Intel Xeon).", "rev-vdW-DF2 single point on a slab in our DFT code, with a search for lower electronic states, 3 runs (48 to 64 atoms): 46 to 305 s each on 16 vCPUs (AMD EPYC).", "r²SCAN+rVV10 single point on a slab in our DFT code, with a search for lower electronic states, 2 runs (48 to 64 atoms): 94 to 225 s each on 16 vCPUs (AMD EPYC, Intel Xeon).", "optB88-vdW single point on a slab in our DFT code, with a search for lower electronic states, 2 runs (48 to 64 atoms): 55 to 215 s each on 16 vCPUs (Intel Xeon).", "RPBE single point on a slab in our DFT code, with a search for lower electronic states, 2 runs (48 to 64 atoms): 33 to 163 s each on 16 vCPUs (AMD EPYC, Intel Xeon).", "searches for saddles and their ends with a learned potential, and not DFT (64 atoms): 45 s on one shared H100.", "rev-vdW-DF2 force constants of an adsorbate by finite differences in our DFT code, 3 runs (64 atoms): 361 to 1,451 s each on 16 vCPUs (AMD EPYC, Intel Xeon)."]}